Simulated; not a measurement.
{"formula": "MgCd4Te5", "space_group": "I-4m2", "property": "point defect", "of": {"defect": "Al on Mg's site"}, "method": {"name": "HSE06 supercell at one k-point, with the atoms held where r²SCAN+rVV10 left them after a search in PBEsol, and corrected for its size", "program": "VASP 6.6.1, with our DFT code for the band gap and the permittivities, and pydefect 0.10.1 for the correction", "known_error": "Twenty donors' levels were 0.13 eV from measured ones on average, but the eight deeper than 0.1 eV were 0.3 off and the worst 1.2."}, "notes": ["Charges from +1 to −1 were calculated, in a supercell of 50 atoms whose images lie 10.3 Å apart. There, at one mean-value k-point, away from Γ, VASP relaxed ten defect structures with PBEsol, and then, with r²SCAN+rVV10, the best at each charge that the defect held. A relaxation stops, often at its first step in the second functional, once it is predicted to gain under 4 meV more in the first or 8 meV in the second, and that gain is counted. One that runs out of steps may have up to 50 meV left. The size correction (after Kumagai and Oba) uses a static permittivity of 9.6 to 9.7 by axis.", "Only the nearest neighbours are listed, so longer bonds may be left out.", "A shallow level's depth isn't the hybrid's own, since the model takes its mass and permittivity from the study in r²SCAN.", "The remaining notes are on the crystal's structure and ground state.", "The gap in r²SCAN+rVV10 is typically 20 to 30% too narrow, by our tests.", "With spin–orbit coupling a gap in r²SCAN+rVV10 is usually too narrow, so it needn't be nearer the real one than the gap without."], "caution": "Some of these results are doubtful; see the notes after them.", "structure": {"cell": {"a": 4.602, "c": 32.477}, "sites": [["Mg", "2a", 0, 0, 0], ["Cd", "4e", 0, 0, 0.1997], ["Cd", "4e", 0, 0, 0.4009], ["Te", "2c", 0, 0.5, 0.25], ["Te", "4f", 0, 0.5, 0.0484], ["Te", "4f", 0, 0.5, 0.6494]], "relaxed_in": "r²SCAN+rVV10", "starting_structure": "a calculated one, made by putting other elements into a structure from the Materials Project or the Crystallography Open Database and relaxing it with the learned potential PET-OMat"}, "values": {"host_band_gap_eV": 1.86, "stable_charges": [1, 0], "transition_levels": [{"charges": "+1/0", "above_valence_band_eV": 1.84, "below_conduction_band_eV": 0.02, "kind": "shallow donor"}]}, "ground_state": {"method": "r²SCAN+rVV10", "program": "our DFT code", "energy_above_hull_meV_per_atom": 1, "magnetic_order": "none"}, "notes_on_the_results": {"notes": ["VASP then ran HSE06 on two of the defect's structures and on the perfect cell, with the atoms held. Those are the states that were stable in r²SCAN or might become so, and the hybrid hasn't tested any other charge. The valence-band top is the perfect cell's highest level, moved by r²SCAN's step from its k-point to the true top, and the gap of 1.9 eV is HSE06's by our DFT code. These values leave out spin–orbit coupling, which narrows the ground state's gap by 0.25 eV.", "As the Fermi level rises through the gap, the defect's charge goes from +1 to 0. (+1/0) is shallow: no deeper state of its electron was found, and a hydrogen-like model with a calculated band mass of 0.13 free-electron masses binds it by roughly 0.019 eV. No negative state was found to be stable in the gap.", "Counting from the valence-band top, the study from r²SCAN+rVV10's energies, in the same gap, has (+1/0) shallow, about 0.019 eV from the conduction-band bottom by a hydrogen-like model.", "At a charge of +1, it has 4 Te at 2.65 Å, where Mg had 4 Te at 2.79 Å.", "In HSE06 some of the charge is in a band at a charge of 0, so that state is left out.", "At a charge of −1 the extra electrons spread widely from each of the search's usual starting structures that settled in PBEsol, whose conduction band lies too low. So three distorted starting structures were relaxed again at a k-point where that band lies 0.47 eV higher. The lowest structure that kept those electrons localised was relaxed in r²SCAN+rVV10 at the usual k-point, and kept them there too.", "These further numbers aren't settled. A state at a charge of 0 isn't counted, since some of the charge is in a band. If it is counted, then by HSE06's own states, at +1 and 0, (+1/0) lies 0.59 eV inside the conduction band. The energy of so spread an electron depends on the cell. At its one k-point, the perfect crystal's lowest empty level lies 0.90 eV above the conduction-band bottom, and the electron gains up to 0.08 eV by exchange with itself."]}, "run_times": {"this_property": ["Our DFT code, r²SCAN single point, 2 runs (10 atoms): 7 s (25 k-points) and 15 s (128 k-points) on 4 vCPUs (Intel Xeon Platinum 8488C).", "Our DFT code, r²SCAN single point with band energies, 3 runs (10 atoms): from 10 s (25 k-points, bands at 3 k-points) to 24 s (25 k-points, bands at 49 k-points) on 4 vCPUs, summing to 45 s.", "Our DFT code, HSE06 single point (10 atoms, 25 k-points): 37 s on 16 vCPUs (AMD EPYC).", "Our DFT code, r²SCAN DFPT Γ-point phonons, permittivity and Born charges with their ground state (10 atoms, 49 k-points, 200-point k-mesh for the density and further k-points of its own for the field's response): 3.2 min on 4 vCPUs (AMD EPYC 9R45).", "pydefect, finite-size charge corrections, 12 runs: 2 to 3 s each on 4 vCPUs, summing to 28 s.", "Its runs, timed or not, include those on the perfect crystal, and the semilocal search for the defect's structures."]}}